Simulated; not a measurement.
{"material": "HfO2 with Gd on 12.5% of the cation sites and compensating vacancies on 3.12% of the O sites, as a (001) film at 0% biaxial strain", "series": ["HfO2 with 2n Gd on cation sites and n anion vacancies, in a cell of 32 formula units, as a (001) film at 0% strain: the number n changes", "Fluorite oxides with 4 Gd on cation sites and 2 anion vacancies, in a cell of 32 formula units, as a (001) film at 0% strain: the host changes", "HfO2 with 4 X on cation sites and 2 anion vacancies, in a cell of 32 formula units, as a (001) film at 0% strain: the element X changes", "HfO2 with 4 Gd on cation sites and 2 anion vacancies, in a cell of 32 formula units, as a (001) film: the strain changes"], "method": "Plane-wave PAW DFT in our DFT code, with static nuclei, in a neutral periodic cell of 32 formula units, Hf28Gd4O62. Structures were searched with the learned potential PET-MAD, which also proposed the steps, and relaxed on r²SCAN+rVV10's forces at the k-point (¼, ¼, ¼). Values in r²SCAN, PBEsol and LDA are each relaxed again in that functional, on its own lattice, and HSE06's are single points on the r²SCAN+rVV10 structures. Energies, gaps and charges are taken on four k-points that include Γ, after a search for lower electronic states, which also tries spin in the main method, and in the others if the gap is narrow. A gap is between the last filled and the first empty level there, a defect's included. The smooth cutoff is centred at 570 eV, or 510 eV in HSE06. The film is a bulk cell with no surfaces, whose plane is held at this strain from the same composition's stress-free polar phase (positive is tensile). It can stretch and shear out of that plane. The polar phase's long axis is a, its polar and spacer layers alternate along b, and its polar axis is c. Space groups are those of the pure oxides. Each phase was tested for a plateau by relaxing its atoms further, towards 0.001 eV/Å, and then its cell if they moved, and any fall of over 0.5 meV per formula unit was kept. The cations are in one fixed quasi-random arrangement. The 4f shell of Gd is held in the core. Coordinations are Hoppe's effective ones, with their weighted bond lengths. PET-MAD tried each compensating vacancy or guest anion on each site in turn, separately in each stress-free phase. With several such vacancies that reaches only a few of their arrangements, so a phase's lowest one may lie several to tens of meV per formula unit under the one that is given. The search for the tetragonal phase leans against forms in which Hf and Zr lose their eighth bond, and of two searches for a sevenfold phase, one that keeps it whole is preferred to one that half collapses. Each rival phase is clamped to the same plane, in the lowest of the orientations that fit it best. The polar phase has the film's named orientation, and is listed again in its own lowest one, which is the fair match for its rivals. Lattices are in the first one's axes. The orientations that are tried follow the pure phase's shape and symmetry, so with dopants or vacancies an untried one can lie lower. The other methods keep the main one's orientations, which needn't be their lowest, as the functionals differ in how far they favour a denser one. A phase that wasn't found may last in an orientation that fits less well. Two cells' levels are lined up by the mean electrostatic potential at their O atoms. There is no vibrational, surface or interface energy.", "known_errors": ["The checks against measurements give mean differences, for r²SCAN+rVV10 unless another method is named. Our marks were set beforehand. A value's is in brackets, and changes between compositions or stresses have to be within 50% of their size, with 80% going the right way.", "The polar phase's lattice constants, against measured ones of HfO2 with Ce, Y or Zr and of ZrO2: 0.6% off on 16 values (mark 1%). This met our marks.", "The HSE06 gap, against a film of Hf0.5Zr0.5O2: 6% too high on 1 value (mark 10%). This met our marks.", "The tetragonal phase's energy over the monoclinic's at 0 K, against the heats of that change in hot HfO2 and ZrO2: 28% too high on 2 values (mark 30%); the change is 98% off. This missed our marks.", "Whether the dopants with which one lab found a high remanent polarisation (Y, La, Sr, Ba, Nd, Sm and Er) favour polar over monoclinic HfO2, at 6.25%, more than those with a low one (Al, Ga, In, Mg, Co and Ni): 42 of 42 pairs go the right way. This met our marks. The order within either group wasn't tested.", "Which way HfO2's phases move with more Y, Sr, Ba, Mg or Ce, against experiment: 5 of 6 go the right way. This met our marks. The wrong one is Mg's.", "Other dopants weren't checked, nor the effects of vacancies or strain.", "VASP's r²SCAN+rVV10 differs by 6% on 23 energies (of 36 meV per formula unit on average).", "In undoped crystals, on 33 energies (of 47 meV per formula unit on average), the differences from the RPA are 6% for r²SCAN+rVV10, 33% for r²SCAN, 13% for PBEsol, 35% for LDA and 50% for HSE06.", "A doped cell's stress-free phases are searched twice, the second time harder. So a lower form may remain.", "Another quasi-random arrangement of the dopants changed 84 energies between phases by 24% on average, and 28 meV per formula unit at most."], "doubts": ["Some of these results are doubtful; see the notes after them."], "energy_over_the_polar_phase_meV_per_formula_unit": {"monoclinic (P2₁/c)": {"r²SCAN+rVV10": -9.4, "r²SCAN": -22.4, "PBEsol": -22.9, "LDA": -11.9, "HSE06": -27.2, "methods_agree_on_the_sign": "yes"}, "antipolar orthorhombic (Pbca)": {"r²SCAN": -1.4, "PBEsol": -1.6, "LDA": -1.7, "HSE06": -0.8, "methods_agree_on_the_sign": "too close to tell"}, "tetragonal (P4₂/nmc)": {"r²SCAN": 4.0, "HSE06": 0.2, "methods_agree_on_the_sign": "no"}, "best-oriented polar": {"r²SCAN+rVV10": 0.0, "r²SCAN": 0.0, "PBEsol": 0.0, "LDA": 0.0, "HSE06": 0.0, "methods_agree_on_the_sign": "too close to tell"}}, "lowest_of_these": {"r²SCAN+rVV10": "monoclinic", "r²SCAN": "monoclinic", "PBEsol": "monoclinic", "LDA": "monoclinic", "HSE06": "monoclinic"}, "changes": {"from": "HfO2 with Gd on 12.5% of the cation sites and compensating vacancies on 3.12% of the O sites, stress-free", "the monoclinic (P2₁/c) phase's energy over that of the polar phase in the film's named orientation, in meV per formula unit": {"r²SCAN+rVV10": 7.1, "r²SCAN": 9.3, "PBEsol": 7.6, "LDA": 6.4, "HSE06": 12.5, "methods_agree_on_the_sign": "yes"}, "the antipolar orthorhombic (Pbca) phase's energy over that of the polar phase in the film's named orientation, in meV per formula unit": {"r²SCAN+rVV10": 0.6, "r²SCAN": 0.6, "PBEsol": 0.6, "LDA": 0.6, "HSE06": -0.4, "methods_agree_on_the_sign": "too close to tell"}, "the tetragonal (P4₂/nmc) phase's energy over that of the polar phase in the film's named orientation, in meV per formula unit": {"methods_agree_on_the_sign": "yes", "note": "In the other case the tetragonal cell has lost many of its eighth bonds."}, "the polar phase's gap, in eV": {"r²SCAN+rVV10": 0.01, "r²SCAN": 0.02, "PBEsol": 0.02, "LDA": 0.02, "HSE06": 0.01, "methods_agree_on_the_sign": "too close to tell"}, "the polar phase's last filled and first empty levels, in eV": {"HSE06": [-0.01, 0.01]}}, "phases": {"polar orthorhombic (Pca2₁)": {"search": "PET-MAD relaxed 17 starts, of which 17 kept this phase, and r²SCAN+rVV10 refined 1.", "r²SCAN+rVV10": {"a_b_c_A": [5.256, 5.065, 5.12], "angles_deg": [89.4, 90.1, 90.0], "volume_per_cation_site_A3": 34.07, "by_element": {"Gd": {"coordination": 6.8, "bond_A": 2.317, "bader_charge_e": 2.21}, "Hf": {"coordination": 6.5, "bond_A": 2.125, "bader_charge_e": 2.72}, "O": {"coordination": 3.3, "bond_A": 2.138, "bader_charge_e": -1.37}}, "mean_anion_shifts_from_fluorite_A": {"tetragonal_along_a": 0.311, "polar_along_c": 0.245, "antipolar_along_c": 0.244}, "mean_stress_in_the_plane_GPa": 0.0, "rms_shift_from_the_pure_phase_A": 0.19}, "r²SCAN": {"a_b_c_A": [5.274, 5.077, 5.134], "angles_deg": [89.4, 90.2, 90.0]}, "PBEsol": {"a_b_c_A": [5.25, 5.063, 5.115], "angles_deg": [89.4, 90.1, 90.0]}, "LDA": {"a_b_c_A": [5.198, 5.024, 5.071], "angles_deg": [89.4, 89.8, 90.0]}, "gap_eV": {"r²SCAN+rVV10": 4.25, "r²SCAN": 4.31, "PBEsol": 3.82, "LDA": 3.81, "HSE06": 5.39}, "lowest_sites_found": [{"what": "anion vacancy", "bonded_sites": ["Gd", "Hf", "Hf"], "nearest_dopant_A": 2.0, "nearest_vacancy_A": 5.8}, {"what": "anion vacancy", "bonded_sites": ["Hf", "Hf", "Hf"], "nearest_dopant_A": 3.4, "nearest_vacancy_A": 5.8}]}, "monoclinic (P2₁/c)": {"search": "PET-MAD relaxed 21 starts, of which 21 kept this phase, and r²SCAN+rVV10 refined 4.", "r²SCAN+rVV10": {"a_b_c_A": [5.256, 5.065, 5.299], "angles_deg": [98.2, 90.3, 90.0], "volume_per_cation_site_A3": 34.9, "by_element": {"Gd": {"coordination": 6.7, "bond_A": 2.307, "bader_charge_e": 2.2}, "Hf": {"coordination": 6.5, "bond_A": 2.119, "bader_charge_e": 2.71}, "O": {"coordination": 3.3, "bond_A": 2.132, "bader_charge_e": -1.37}}, "mean_stress_in_the_plane_GPa": -1.1}, "r²SCAN": {"a_b_c_A": [5.274, 5.077, 5.324], "angles_deg": [98.4, 90.3, 90.0]}, "PBEsol": {"a_b_c_A": [5.25, 5.063, 5.307], "angles_deg": [98.6, 90.3, 90.0]}, "LDA": {"a_b_c_A": [5.198, 5.024, 5.257], "angles_deg": [98.5, 90.3, 90.0]}, "gap_eV": {"r²SCAN+rVV10": 4.25, "r²SCAN": 4.3, "PBEsol": 3.76, "LDA": 3.72, "HSE06": 5.35}, "last_filled_and_first_empty_levels'_shifts_from_the_polar_phase_eV": {"HSE06": [-0.05, -0.09]}, "lowest_sites_found": [{"what": "anion vacancy", "bonded_sites": ["Gd", "Hf", "Hf"], "nearest_dopant_A": 2.1, "nearest_vacancy_A": 5.4}, {"what": "anion vacancy", "bonded_sites": ["Hf", "Hf", "Hf"], "nearest_vacancy_A": 5.4}]}, "antipolar orthorhombic (Pbca)": {"search": "PET-MAD relaxed 19 starts, of which 19 kept this phase, and r²SCAN+rVV10 refined 2.", "r²SCAN+rVV10": {"a_b_c_A": [5.256, 5.065, 5.112], "angles_deg": [89.8, 90.5, 90.0], "volume_per_cation_site_A3": 34.02, "by_element": {"Gd": {"coordination": 6.7, "bond_A": 2.316, "bader_charge_e": 2.21}, "Hf": {"coordination": 6.6, "bond_A": 2.128, "bader_charge_e": 2.72}, "O": {"coordination": 3.4, "bond_A": 2.14, "bader_charge_e": -1.37}}, "mean_stress_in_the_plane_GPa": 0.7}, "r²SCAN": {"a_b_c_A": [5.274, 5.077, 5.126], "angles_deg": [89.8, 90.5, 90.0]}, "PBEsol": {"a_b_c_A": [5.25, 5.063, 5.108], "angles_deg": [89.8, 90.5, 90.0]}, "LDA": {"a_b_c_A": [5.198, 5.024, 5.066], "angles_deg": [89.8, 90.4, 90.0]}, "gap_eV": {"r²SCAN+rVV10": 4.29, "r²SCAN": 4.37, "PBEsol": 3.84, "LDA": 3.8, "HSE06": 5.42}, "last_filled_and_first_empty_levels'_shifts_from_the_polar_phase_eV": {"HSE06": [-0.05, -0.03]}, "lowest_sites_found": [{"what": "anion vacancy", "bonded_sites": ["Gd", "Hf", "Hf"], "nearest_dopant_A": 2.0, "nearest_vacancy_A": 5.3}, {"what": "anion vacancy", "bonded_sites": ["Hf", "Hf", "Hf"], "nearest_dopant_A": 3.6, "nearest_vacancy_A": 5.3}]}, "tetragonal (P4₂/nmc)": {"search": "PET-MAD relaxed 19 starts, of which 19 kept this phase, and r²SCAN+rVV10 refined 4.", "r²SCAN+rVV10": {"a_b_c_A": [5.256, 5.065, 5.118], "angles_deg": [90.4, 90.7, 90.0], "volume_per_cation_site_A3": 34.06, "by_element": {"Gd": {"coordination": 7.4, "bond_A": 2.356, "bader_charge_e": 2.21}, "Hf": {"coordination": 6.5, "bond_A": 2.128, "bader_charge_e": 2.73}, "O": {"coordination": 3.3, "bond_A": 2.147, "bader_charge_e": -1.37}}, "mean_stress_in_the_plane_GPa": 0.7, "rms_shift_from_the_pure_phase_A": 0.34, "share_of_Hf_and_Zr_with_eight_bonds_of_those_that_vacancies_allow": 0.24}, "r²SCAN": {"a_b_c_A": [5.274, 5.077, 5.138], "angles_deg": [90.2, 91.5, 90.0]}, "PBEsol": {"a_b_c_A": [5.25, 5.063, 5.121], "angles_deg": [90.1, 91.6, 90.0]}, "LDA": {"a_b_c_A": [5.198, 5.024, 5.059], "angles_deg": [90.1, 90.5, 90.0]}, "gap_eV": {"r²SCAN+rVV10": 4.77, "r²SCAN": 4.74, "PBEsol": 4.18, "LDA": 4.12, "HSE06": 5.94}, "last_filled_and_first_empty_levels'_shifts_from_the_polar_phase_eV": {"HSE06": [-0.02, 0.53]}, "lowest_sites_found": [{"what": "anion vacancy", "bonded_sites": ["Hf", "Hf", "Hf", "Hf"], "nearest_dopant_A": 4.1, "nearest_vacancy_A": 6.5}, {"what": "anion vacancy", "bonded_sites": ["Hf", "Hf", "Hf", "Hf"], "nearest_dopant_A": 4.3, "nearest_vacancy_A": 6.5}]}, "best-oriented polar": {"search": "PET-MAD relaxed 19 starts, of which 19 kept this phase, and r²SCAN+rVV10 refined 2.", "r²SCAN+rVV10": {"a_b_c_A": [5.256, 5.065, 5.12], "angles_deg": [89.4, 90.1, 90.0], "volume_per_cation_site_A3": 34.07, "by_element": {"Gd": {"coordination": 6.8, "bond_A": 2.317, "bader_charge_e": 2.21}, "Hf": {"coordination": 6.5, "bond_A": 2.125, "bader_charge_e": 2.72}, "O": {"coordination": 3.3, "bond_A": 2.138, "bader_charge_e": -1.37}}, "mean_stress_in_the_plane_GPa": 0.0}, "r²SCAN": {"a_b_c_A": [5.274, 5.077, 5.134], "angles_deg": [89.4, 90.2, 90.0]}, "PBEsol": {"a_b_c_A": [5.25, 5.063, 5.115], "angles_deg": [89.4, 90.1, 90.0]}, "LDA": {"a_b_c_A": [5.198, 5.024, 5.071], "angles_deg": [89.4, 89.8, 90.0]}, "gap_eV": {"r²SCAN+rVV10": 4.25, "r²SCAN": 4.31, "PBEsol": 3.82, "LDA": 3.81, "HSE06": 5.39}, "last_filled_and_first_empty_levels'_shifts_from_the_polar_phase_eV": {"HSE06": [0.0, 0.0]}}, "non-polar orthorhombic (Pbcn)": {"not_found": "It wasn't found without stress, so it wasn't tried as a film."}}, "r²SCAN+rVV10_structure_of_the_polar_phase": {"cell_A": [[10.512, 0.0, 0.0], [0.0, 10.13, 0.0], [-0.011, 0.104, 10.239]], "fractional_positions": {"Gd": "0.0137 0.0023 0.0000; 0.2377 0.5155 0.2683; 0.5004 0.5105 0.5002; 0.4868 0.7463 0.7518", "Hf": "0.0162 0.0100 0.4944; 0.9840 0.2439 0.2465; 0.9810 0.2426 0.7514; 0.0189 0.5071 0.0023; 0.0081 0.5060 0.5070; 0.9821 0.7413 0.2489; 0.9793 0.7383 0.7486; 0.2355 0.0103 0.2507; 0.2358 0.0081 0.7393; 0.2603 0.2286 0.9809; 0.2642 0.2430 0.4997; 0.2312 0.5087 0.7525; 0.2659 0.7390 0.0010; 0.2406 0.7470 0.5155; 0.5198 0.0073 0.0012; 0.5242 0.0257 0.5165; 0.5024 0.2325 0.2527; 0.4877 0.2470 0.7577; 0.5178 0.5057 0.9936; 0.4909 0.7389 0.2309; 0.7397 0.0044 0.2510; 0.7392 0.0091 0.7518; 0.7680 0.2429 0.0017; 0.7723 0.2457 0.4970; 0.7315 0.5087 0.2496; 0.7339 0.5093 0.7477; 0.7688 0.7342 0.9936; 0.7619 0.7403 0.4958", "O": "0.1441 0.1515 0.1244; 0.1204 0.1521 0.3721; 0.1340 0.1417 0.6183; 0.1253 0.1465 0.8612; 0.0744 0.4045 0.1773; 0.1765 0.4152 0.4593; 0.0632 0.4101 0.6902; 0.1863 0.4058 0.9368; 0.1273 0.6557 0.1246; 0.1036 0.6472 0.3849; 0.1209 0.6412 0.6317; 0.1155 0.6388 0.8762; 0.0718 0.9101 0.1943; 0.1833 0.9152 0.4233; 0.0773 0.8976 0.6624; 0.1918 0.8947 0.9025; 0.3863 0.1356 0.1247; 0.3787 0.0915 0.3788; 0.3890 0.1278 0.6246; 0.3692 0.0956 0.8713; 0.3916 0.3518 0.3684; 0.3215 0.3485 0.6726; 0.4275 0.3372 0.9319; 0.3896 0.6028 0.1258; 0.3681 0.6765 0.3820; 0.3565 0.6145 0.6295; 0.3630 0.6000 0.8828; 0.3225 0.8510 0.1761; 0.3385 0.8762 0.6310; 0.4363 0.8378 0.9505; 0.6411 0.1385 0.1267; 0.6242 0.1445 0.3789; 0.6375 0.1554 0.6241; 0.6162 0.1438 0.8773; 0.5611 0.4024 0.1690; 0.6755 0.3981 0.4154; 0.5679 0.4119 0.6921; 0.6823 0.4038 0.9270; 0.6336 0.6399 0.1197; 0.6168 0.6504 0.3631; 0.6383 0.6432 0.6198; 0.6273 0.6368 0.8774; 0.5683 0.9146 0.1816; 0.6601 0.9024 0.4275; 0.5751 0.9296 0.6807; 0.6820 0.9073 0.9277; 0.8810 0.1121 0.1329; 0.8675 0.1052 0.3775; 0.8879 0.1052 0.6252; 0.8608 0.1153 0.8721; 0.8183 0.3459 0.1772; 0.9333 0.3419 0.4237; 0.8204 0.3451 0.6702; 0.9366 0.3376 0.9318; 0.8828 0.6054 0.1239; 0.8606 0.6043 0.3745; 0.8790 0.6084 0.6243; 0.8697 0.5954 0.8732; 0.8191 0.8428 0.1702; 0.9231 0.8466 0.4228; 0.8179 0.8439 0.6731; 0.9250 0.8294 0.9157"}}, "notes_on_the_results": {"doubts": ["The cell that is listed as tetragonal is so only on average. It has distorted with the cell's own period, and only 24% of the Hf and Zr that could have eight bonds keep them. An undistorted tetragonal phase would lie higher."]}, "run_times": ["one phase's search with PET-MAD, and its r²SCAN+rVV10 relaxations in our DFT code, 4 runs (94 atoms): 1,795 to 2,089 s each on 4 vCPUs (AMD EPYC, Intel Xeon).", "one phase's search with PET-MAD, and its r²SCAN+rVV10 relaxations in our DFT code, 6 runs (94 atoms): 2,212 to 5,699 s each on 8 vCPUs (AMD EPYC).", "tighter r²SCAN+rVV10 relaxations of the phases in our DFT code, 6 runs (94 atoms): 71 to 93 s each on 8 vCPUs (AMD EPYC 9755, Intel Xeon).", "one phase's r²SCAN+rVV10 relaxations in our DFT code as a clamped film, with starts and steps from PET-MAD, 5 runs (94 atoms): 175 to 842 s each on 8 vCPUs (AMD EPYC, AMD EPYC 9755, Intel Xeon).", "r²SCAN+rVV10 single points in our DFT code, with a search for lower electronic states and Bader charges (94 atoms): 2,741 s on 8 vCPUs (AMD EPYC 9755).", "the phases, bands and saddle relaxed again in r²SCAN, in our DFT code, with steps from PET-MAD (94 atoms): 3,594 s on 8 vCPUs (AMD EPYC 9755).", "tighter r²SCAN relaxations of the phases in our DFT code (94 atoms): 330 s on 8 vCPUs (AMD EPYC 9755).", "r²SCAN single points in our DFT code, with a search for lower electronic states (94 atoms): 919 s on 8 vCPUs (AMD EPYC 9755).", "the phases, bands and saddle relaxed again in PBEsol, in our DFT code, with steps from PET-MAD (94 atoms): 1,758 s on 8 vCPUs (AMD EPYC 9755).", "tighter PBEsol relaxations of the phases in our DFT code (94 atoms): 256 s on 8 vCPUs (AMD EPYC 9755).", "PBEsol single points in our DFT code, with a search for lower electronic states (94 atoms): 779 s on 8 vCPUs (AMD EPYC 9755).", "the phases, bands and saddle relaxed again in LDA, in our DFT code, with steps from PET-MAD (94 atoms): 1,429 s on 8 vCPUs (AMD EPYC 9755).", "tighter LDA relaxations of the phases in our DFT code (94 atoms): 257 s on 8 vCPUs (AMD EPYC 9755).", "LDA single points in our DFT code, with a search for lower electronic states (94 atoms): 447 s on 8 vCPUs (AMD EPYC 9755).", "HSE06 single points in our DFT code, with a search for lower electronic states, 3 runs (94 atoms): 14 to 81 s each on one H100."]}